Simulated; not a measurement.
{"formula": "Ti3CO", "space_group": "C2/c", "property": "plasma frequency and Fermi velocity", "method": {"name": "r²SCAN", "program": "The DFT code and BoltzTraP2 26.3.1", "known_error": "In our tests on 28 metals, its plasma frequencies missed the measured ones by 13% in the median and were mostly too high, most of all in the magnets Fe and FeSn, at 1.7 and 2.6 times the measured."}, "notes": ["BoltzTraP2 interpolated the bands from 687 irreducible k-points. The sums over the Fermi surface are at 300 K, without spin–orbit coupling. The plasma frequency is Drude's, unscreened. All electrons are taken to have one mean free path λ, which isn't calculated. Correlations that make electrons heavier are left out."], "structure": {"cell": {"a": 9.962, "b": 9.037, "c": 5.234, "beta": 97.92}, "sites": [["Ti", "8f", 0.1223, 0.2462, 0.1044], ["Ti", "8f", 0.1267, 0.421, 0.6485], ["Ti", "8f", 0.137, 0.0803, 0.6245], ["C", "8f", 0.2475, 0.4149, 0.009], ["O", "4e", 0, 0.0764, 0.25], ["O", "4e", 0, 0.7538, 0.25]], "relaxed_in": "r²SCAN", "starting_structure": "a calculated one from the Alexandria database"}, "values": {"plasma_frequency_eV": 2.06, "rms_fermi_velocity_1e5_m_per_s": 1.78, "resistivity_times_mean_free_path_1e-16_ohm_m2": 22.4, "lowest_plasma_frequency_eV": 1.77, "highest_plasma_frequency_eV": 2.27, "resistivity_times_mean_free_path_along_best_axis_1e-16_ohm_m2": 19.4, "resistivity_times_mean_free_path_along_worst_axis_1e-16_ohm_m2": 29.5}, "ground_state": {"method": "r²SCAN", "program": "dft", "energy_above_hull_meV_per_atom": 70, "magnetic_order": "none"}, "notes_on_the_results": {"notes": ["The plasma frequency is 2.27 eV at 24° from the normal to the ab plane, 2.12 at 2° from [10−1] and 1.77 along b, with a root mean square of 2.06. On their own k-mesh, these sums have 0.60 states per eV and atom at the Fermi level.", "The resistivity times λ is 19.4 × 10⁻¹⁶ Ω m² at 10° from the normal to the ab plane, 20.6 at 10° from a and 29.5 along b, with a harmonic mean of 22.4."]}, "run_times": {"this_property": ["r²SCAN single point with band energies, 5 runs (20 atoms, 192 k-points): from 18 s (bands at 100 k-points) to 45 s (bands at 320 k-points) on 16 vCPUs (AMD EPYC), summing to 2.9 min.", "BoltzTraP2, band interpolation and Boltzmann transport, 3 runs (20 atoms, 10 bands): from 3 s (687 irreducible k-points) to 4 s (277 irreducible k-points) on 4 vCPUs (AMD EPYC), summing to 11 s.", "Together these used 47 vCPU-minutes."]}}